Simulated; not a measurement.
{"formula": "C8H8F4I2N2", "space_group": "P2_1/c", "property": "refractive index and optical absorption", "method": {"name": "r²SCAN+rVV10 by independent particles, moved to HSE06's gap, without excitons, local fields, phonons or spin–orbit coupling", "program": "dft", "known_error": "In our tests on three crystals of molecules or rare-gas atoms the refractive index was 6 to 9% too high, partly because their relaxed cells are denser than the measured ones."}, "notes": ["Local fields, which are strong in a molecule or a molecular ion, would lower the index most along its bonds, and can halve the birefringence. If p, d or f levels of I form a band edge, spin–orbit coupling mixes them, which can brighten a weak or forbidden transition, though not one that parity forbids, and can shrink the spread between polarisations.", "The onsets rest on HSE06's gap, which is too narrow in such crystals, and leave out excitons, which lower a real edge and so take back much of that error, or reverse it. In our two tests, that gap lay 0.3 and 0.4 eV above the measured edge of absorption.", "Coordinates of k are in the reciprocal axes of the conventional cell.", "The remaining notes are on the crystal's structure and ground state.", "In a crystal of molecules, the gap in r²SCAN+rVV10 was typically 35 to 45% narrower than by G₀W₀ in our tests.", "With spin–orbit coupling a gap in r²SCAN+rVV10 is usually too narrow, so it needn't be nearer the real one than the gap without."], "caution": "Some of these results are doubtful; see the notes after them.", "structure": {"cell": {"a": 7.614, "b": 6.253, "c": 14.491, "beta": 118.24}, "sites": [["C", "4e", 0.0032, 0.1145, 0.1245], ["C", "4e", 0.0588, 0.0295, 0.9715], ["C", "4e", 0.1054, 0.572, 0.318], ["C", "4e", 0.4627, 0.0833, 0.4556], ["H", "4e", -0.0196, 0.2169, 0.6015], ["H", "4e", 0.0321, 0.1967, 0.9467], ["H", "4e", 0.1624, 0.096, 0.179], ["H", "4e", 0.2186, 0.0124, 0.0241], ["N", "4e", 0.1923, 0.538, 0.2725], ["I", "4e", 0.3911, 0.5508, 0.1408], ["F", "4e", 0.2644, 0.0589, 0.3953], ["F", "4e", 0.4959, 0.2198, 0.9976]], "relaxed_in": "r²SCAN+rVV10", "starting_structure": "a measured one from the Crystallography Open Database"}, "values": {"refractive_index_at_long_wavelengths": 1.7, "electronic_permittivity": 2.89, "refractive_index_at_589_nm": 1.73, "refractive_index_at_589_nm_by_polarisation": {"along b": 1.6, "at 55° from a": 1.61, "at 27° from c": 1.95}, "birefringence_at_long_wavelengths": 0.324, "birefringence_at_589_nm": 0.355, "abbe_number": 36, "onset_of_direct_absorption_at_1_per_μm_eV": 4.9, "onset_above_band_gap_eV": 0.02, "onset_of_direct_absorption_at_10_per_μm_eV": 6.28, "direct_absorption_at_589_nm_per_μm": 0, "efficiency_of_an_ideal_solar_cell_0.5_μm_thick_by_direct_absorption_percent": 0.0}, "ground_state": {"method": "r²SCAN+rVV10", "program": "dft", "energy_above_hull_meV_per_atom": 365, "magnetic_order": "none"}, "notes_on_the_results": {"notes": ["Every transition is moved up by 0.88 eV, which makes the least direct gap 4.90 eV, as in HSE06. That is also its band gap, to within 0.02 eV.", "The transition across r²SCAN+rVV10's least direct gap, at the zone-boundary point k = (0.5, 0, 0), is weak: its Kane energy 2|p|²/m is 0.06 eV, as a mean over polarisations. The first transition at that point whose mean Kane energy is 1 eV or more lies 1.43 eV higher.", "Some polarisation reaches 1 per μm at 4.90 eV, and at 5.56 eV all of them do, a spread of 0.67 eV. The first polarisation lies at 17° from c and the last at 4° from a, 40° apart. In between, the strongest absorption falls back to 0.66 per μm, at 5.39 eV.", "Up to 12 eV, the mean ε₂, smoothed by 0.1 eV, has peaks of 0.32 at 5.1 eV, 0.31 at 5.7 eV, 8.4 at 6.4 eV and 5.1 at 9.0 eV.", "Spin–orbit coupling, which is left out, narrows the least direct gap by 0.23 eV, and may move the onsets by as much."]}, "run_times": {"this_property": ["HSE06 single point with band energies (48 atoms, 12 k-points, bands at 8 k-points): 60 s on 16 vCPUs (Intel Xeon).", "r²SCAN+rVV10 single point with independent-particle optics (48 atoms, 36 k-points, 18-point k-mesh for the optics, 246 bands, k·p interpolation between the k-points): 27 s on 16 vCPUs (AMD EPYC).", "r²SCAN+rVV10 single point with independent-particle optics (48 atoms, 36 k-points, 1 k-point for the optics, 79 empty bands): 19 s on 16 vCPUs (AMD EPYC).", "Together these used 28 vCPU-minutes."]}}